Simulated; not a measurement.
{"formula": "Mg2ZnAl", "space_group": "Cm", "property": "Bader charges", "method": {"name": "r²SCAN, with Bader's analysis of the density", "program": "our DFT code", "known_error": "In our tests on over 100 crystals, our DFT code's and VASP's mean charges of an element differed by 0.01 e in the median, and by about 0.3 e at most, in perchlorates, where our DFT code's match a calculation with all the electrons."}, "notes": ["A Bader charge is not an oxidation state: in a salt it's usually smaller, and in an alloy it also counts how the atoms share the space.", "Our own script averages the atoms' charges, and gives any maximum of the density on a bond between two like atoms of a non-metal or metalloid to those atoms.", "Electrons between the atoms, as in an electride, count as an atom's unless the density has a maximum there."], "caution": "The crystal's structure or ground state is in some doubt; see the notes after the results.", "values": {"mean_charges_e": {"Mg": 1.46, "Zn": -1.55, "Al": -1.38}, "mean_basin_volumes_Å3": {"Mg": 7.2, "Zn": 28.8, "Al": 30.8}}, "structure": {"cell": {"a": 10.497, "b": 3.026, "c": 4.978, "beta": 110.46}, "sites": [["Mg", "2a", 0, 0, 0], ["Mg", "2a", 0.2184, 0, 0.6384], ["Zn", "2a", 0.4698, 0, 0.4912], ["Al", "2a", 0.7597, 0, 0.1658]], "relaxed_in": "r²SCAN", "starting_structure": "a calculated one from the Alexandria database"}, "ground_state": {"method": "r²SCAN", "program": "our DFT code", "energy_above_hull_meV_per_atom": 81, "magnetic_order": "none"}, "notes_on_the_results": {"notes": ["The remaining notes are on the crystal's structure and ground state.", "Another structure of this formula, one from Alexandria in space group Pm, lies 36 meV per atom below the crystal."]}, "run_times": {"this_property": ["Our DFT code, r²SCAN single point with Bader charges (4 atoms, 3,000 k-points): 18 s on 16 vCPUs (Intel Xeon)."]}}